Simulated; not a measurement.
{"formula": "Na3Ba2SrBiSb2", "space_group": "Amm2", "property": "orbital make-up of the electronic states", "method": {"name": "r²SCAN+rVV10, with Löwdin's projections of the states", "program": "our DFT code", "known_error": "In our tests on 61 crystals, our DFT code and VASP agreed within 0.05 eV on a centre and 1 point on a share nine times in ten, but another choice of orbitals often changes a share by 10 to 60% of itself, and typically moves a centre by 0.1 eV, or by 0.3 for an early metal's d and 0.7 for a metal's p."}, "notes": ["Our DFT code projects the states on free atoms' orbitals, made orthogonal by Löwdin's method, and our own script averages over energy, so counts and shares are approximate.", "A shell's centre is the mean energy of the middle 80% of its filled states, over all its element's atoms, and its marks are the means around their 10% and 90% points. Its count includes its share of the bonds, so a formally empty shell has one too.", "Energies are from the valence-band top, and states are counted down to −17 eV. A shell may have gaps between its marks, so its centre is a mean and needn't be a level. Weight in a distant band can pull a mark far out, and the centre too.", "The shares of the highest filled and the lowest empty state are means over any states that are degenerate with them. Those within 0.3 eV can differ, since a flatter band nearby can outweigh that state.", "The rest of the states lies in shells that aren't named, such as most elements' outer s, or in no orbital, as between the atoms. Most metals' empty p shells aren't projected on, so their neighbours' counts and shares take in part of that weight.", "The empty d shells of Ba and Sr are projected on for the shares, and not for the counts.", "The d shells of Ba and Sr are wide enough to take in part of the neighbours' states, so their weight in the filled states can be too high.", "These states are calculated without spin–orbit coupling, which would split Ba 5p, Bi 6p and Sb 5p.", "The remaining notes are on the crystal's structure and ground state.", "Without spin–orbit coupling, the gap in r²SCAN+rVV10 of a compound of Pb, Bi or Po can be far wider than the real one, as it is in PbTe and Bi₂Te₃.", "With spin–orbit coupling a gap in r²SCAN+rVV10 is usually too narrow, so it needn't be nearer the real one than the gap without."], "values": {"filled_shells": {"Ba 5p": {"electrons_per_atom": 6.0, "centre_eV": -13.51, "lower_mark_eV": -13.6, "upper_mark_eV": -13.4}, "Bi 6s": {"electrons_per_atom": 1.8, "centre_eV": -9.68, "lower_mark_eV": -9.8, "upper_mark_eV": -9.5}, "Bi 6p": {"electrons_per_atom": 4.8, "centre_eV": -1.09, "lower_mark_eV": -2.1, "upper_mark_eV": -0.4}, "Sb 5s": {"electrons_per_atom": 1.8, "centre_eV": -7.89, "lower_mark_eV": -8.1, "upper_mark_eV": -7.6}, "Sb 5p": {"electrons_per_atom": 4.9, "centre_eV": -1.03, "lower_mark_eV": -2.0, "upper_mark_eV": -0.4}}, "shares_within_0.3_eV_of_the_valence_band_top_percent": {"Sb 5p": 48, "Bi 6p": 35, "Ba 5d": 9, "Sr 4d": 5, "the rest": 3}, "shares_within_0.3_eV_of_the_conduction_band_bottom_percent": {"Ba 5d": 66, "Sr 4d": 18, "Sb 5p": 3, "Bi 6p": 1, "Bi 6s": 1, "Sb 5s": 1, "the rest": 11}, "shares_of_the_highest_filled_state_percent": {"Sb 5p": 53, "Bi 6p": 34, "Ba 5d": 7, "Sr 4d": 4, "the rest": 2}, "shares_of_the_lowest_empty_state_percent": {"Ba 5d": 65, "Sr 4d": 20, "Bi 6s": 2, "the rest": 12}}, "structure": {"cell": {"a": 5.005, "b": 14.462, "c": 8.503}, "sites": [["Na", "2a", 0, 0, 0], ["Na", "4d", 0, 0.1212, 0.3671], ["Ba", "4e", 0.5, 0.2112, 0.0302], ["Sr", "2b", 0.5, 0, 0.6606], ["Bi", "2b", 0.5, 0, 0.251], ["Sb", "4d", 0, 0.1618, 0.7408]], "relaxed_in": "r²SCAN+rVV10", "starting_structure": "a calculated one from the Open Quantum Materials Database"}, "ground_state": {"method": "r²SCAN+rVV10", "program": "our DFT code", "energy_above_hull_meV_per_atom": 2, "magnetic_order": "none"}, "notes_on_the_results": {"notes": ["The highest energy at which Ba 5p holds most of the states is −13.32 eV, and the next band begins 3.50 eV above that."]}, "run_times": {"this_property": ["Our DFT code, r²SCAN+rVV10 single point with density of states, 2 runs (9 atoms, 80 k-points, 704-point k-mesh for the density of states): 34 s each on 16 vCPUs (AMD EPYC).", "Of these, the runs added for the analysis of the shells (methods run: r²SCAN+rVV10) used 9.1 vCPU-minutes.", "Of these, the runs added for the analysis of the band edges (methods run: r²SCAN+rVV10) used 9.1 vCPU-minutes.", "A calculation may also rest on runs that weren't added for it."]}}